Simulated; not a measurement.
{"material": "Fm-3m Al(111) on Fdd2 PdF₄(100)", "family": "metals on semiconductors and insulators", "design": {"substrate": "PdF4", "film": "Al", "fit": 1}, "method": "One abrupt interface between two stoichiometric slabs in vacuum, at 0 K, with the film strained to the substrate. Indices are on the axes of each space group's standard setting. Each crystal was relaxed beforehand in r²SCAN+rVV10 in VASP. The learned potential PET-MAD ranked its faces and endings, and with D3 chose the arrangement, and but for magnetic metals and some other magnets set the film's thinning and inner displacements and each slab's far face, which DFT holds as they are. r²SCAN+rVV10 in our DFT code (PAW, 480 eV, dipole correction) relaxed up to 6 Å on each side of the interface, and the same atoms of each slab alone, for up to three pairs of endings. The values are those of the pair with the highest work of separation less the cost of its two cuts, which is the potential's less what the bare slabs gain in DFT. Band edges are those of the unstrained bulk crystals in HSE06, plus any spin–orbit shift from r²SCAN in VASP, lined up by the atoms' potentials in each slab's middle, and followed to the interface along any field there.", "check_against_measurements": {"summary": "The barriers were compared with published measurements on 249 pairs, whatever face was measured and with a pair's two barriers related by its measured gap, and were 0.45 eV off for electrons and 0.53 for holes (root mean square), with the largest misses on wide gaps. Their differences between two substrates under one metal beat predicting none, though for electrons only narrowly without the gaps of over 5 eV, but those between two metals on one substrate didn't: they were 0.44 eV off against 0.38, though 70% of those measured at 0.2 eV or more had the right sign. The works were compared with those of 62 pairs, mostly from liquid drops on ceramics or glass and then raised by 28% (the median by which the solid metals' calculated surface energies exceed their liquids' measured surface tensions), and were 0.76 J/m² too high on average, most of all on nitrides, SiC and diamond, and their differences were worse than predicting none (1.04 against 0.54 J/m²). The dipole is unchecked. Where two metals' barriers were calculated to differ by 0.65 eV or more, the measured difference was typically a third of that, so a ranking of metals is the calculation's, and may not hold in real contacts. The 25 electron barriers that were calculated at 0.6 eV or less, with 1.5 eV or more for holes, were 0.5 eV too low on average. About a fifth of the library was added after this comparison: most of its magnets, ordered alloys and semimetals, every crystal of over 24 atoms, and those with Pr, Nd or a noble gas. Eleven electron barriers with those metals, seven of them Cr's, were then 0.77 eV off, or 0.43 without Cr on BN, which was 2.2 eV too low. Three more were stopped unfinished.", "properties": {"electron barrier": {"bar": "missed, with an error in a change of substrate of 0.63 eV, against a bar of 0.40 and 1.31 for predicting no change", "least_change_taken_as_resolved": "0.65 eV"}, "hole barrier": {"bar": "missed, with an error in a change of substrate of 0.80 eV, against a bar of 0.40 and 1.71 for predicting no change", "least_change_taken_as_resolved": "0.8 eV"}}, "failed": {"a barrier's change between two metals on one substrate": "an error of 0.44 eV, against a bar of 0.40 and 0.38 for predicting no change", "work of separation": "an error in a change of 1.04 J/m², against a bar of 0.45 and 0.54 for predicting no change"}}, "warnings": ["Nothing tests how far the two crystals would react in time, or whether this interface could be grown. Other faces, endings or oxygen contents can give very different values."], "caution": "Some of these results are doubtful; see the notes after them.", "substrate": {"formula": "PdF4", "space_group": "Fdd2", "lattice_lengths_A": [9.1, 9.437, 5.586], "face": "(100)", "cells_in_the_ending": 1, "outer_planes_before_relaxing": "F₂, Pd at 1.2 Å, F₄ at 2.4 Å (the cut goes through a plane of F₄, and leaves it partly filled, with F₂)", "on_the_relaxed_bare_face": "each element's outermost atom lies at a depth of 0.0 Å for F and 1.4 Å for Pd", "hse06_gap_eV": 2.96, "r2scan_rvv10_gap_without_spin_orbit_coupling_eV": 1.27, "spin_orbit_coupling_included": true, "bare_ionisation_energy_eV": 12.15, "bare_electron_affinity_eV": 9.2}, "film": {"formula": "Al", "space_group": "Fm-3m", "lattice_lengths_A": [3.978, 3.978, 3.978], "face": "(111)", "cells_in_the_ending": 1, "outer_planes_before_relaxing": "Al, Al at 2.3 Å", "note": "The lattice lengths are the unstrained crystal's, and the bare levels the strained film's.", "bare_work_function_eV": 4.0}, "fit": "4 cells of Al(111) on 1 of PdF₄(100), with [10-1] along [01-1], in 26.4 Å² and 74 atoms; the film is strained by −0.7% and −3.1% in the plane and +1.7% along its normal", "values": {"electron_barrier_eV": 1.25, "hole_barrier_eV": 1.71, "work_of_separation_J_per_m2": 2.55, "shortest_distance_across_A": 1.7, "interface_dipole_eV": -6.44}, "standard_errors": {}, "definitions": {"electron_barrier_eV": "The substrate's conduction edge less the Fermi level.", "hole_barrier_eV": "The Fermi level less the substrate's valence edge.", "work_of_separation_J_per_m2": "The energy to part the interface into two relaxed slabs, with the film still strained.", "shortest_distance_across_A": "The shortest distance between an atom of the substrate and one of the film.", "interface_dipole_eV": "How far joining raises the film's levels against the substrate's, from where a common vacuum level puts them."}, "search": ["the learned potential PET-MAD, with D3's dispersion, relaxed 32 placings, and has a work of separation of 2.83 J/m² for this one", "PdF₄ ends, before relaxing and in one cell of its face, in F₂, Pd at 1.2 Å, F₄ at 2.4 Å (the cut goes through a plane of F₄, and leaves it partly filled, with F₂)"], "other_endings": [], "bonding": "shortest distance across 1.70 Å (Al–F, the film's atom first); contacts within 1.17 times their covalent radii and 0.7 Å of both atoms' shortest: Al–F 7.6 per nm² at 1.70–1.71 Å, Al–Pd 3.8 per nm² at 2.61 Å", "structure": {"cell_A": [[5.483, 0.0, 0.0], [2.638, 4.807, 0.0], [0.0, 0.0, 50.4]], "symbols": "F F Pd F F F F Pd F F F F Pd F F F F Pd F F F F Pd F F F F Pd F F F F Pd F F F F Pd F F F F Pd F F F F Pd F F Al Al Al Al Al Al Al Al Al Al Al Al Al Al Al Al Al Al Al Al Al Al Al Al", "substrate_atoms": 50, "positions_from_the_learned_potential_A": [[3.43, 1.44, 7.05], [4.72, 3.71, 7.39], [4.27, 2.28, 8.46], [4.05, 0.61, 9.55], [2.72, 3.0, 9.13], [1.33, 0.6, 9.71], [5.39, 3.05, 9.91], [2.7, 0.01, 10.81], [6.82, 4.04, 11.92], [2.75, 1.61, 11.74], [5.5, 1.57, 12.07], [4.07, 4.04, 12.06], [5.44, 0.07, 13.13], [2.62, 3.17, 14.19], [4.08, 0.74, 14.19], [5.4, 3.14, 14.34], [1.3, 0.77, 14.34], [6.76, 2.48, 15.4], [2.76, 1.63, 16.46], [6.83, 3.99, 16.47], [4.09, 3.99, 16.62], [5.5, 1.63, 16.62], [4.02, 2.48, 17.68], [4.04, 0.77, 18.74], [2.66, 3.14, 18.74], [1.34, 0.74, 18.89], [5.36, 3.17, 18.89], [2.7, 0.07, 19.95], [6.82, 4.03, 21.01], [2.77, 1.59, 21.02], [5.51, 1.59, 21.17], [4.08, 4.03, 21.17], [5.44, 0.07, 22.23], [2.62, 3.17, 23.29], [4.08, 0.74, 23.29], [5.4, 3.14, 23.44], [1.3, 0.77, 23.44], [6.75, 2.48, 24.5], [2.77, 1.64, 25.57], [6.79, 3.98, 25.58], [4.07, 3.95, 25.67], [5.42, 1.65, 25.66], [4.01, 2.51, 26.82], [3.95, 0.96, 28.16], [2.64, 3.24, 27.84], [1.18, 0.96, 27.57], [5.23, 3.33, 28.14], [2.26, 0.35, 29.04], [1.65, 2.24, 29.96], [3.03, 4.69, 29.93], [7.15, 3.89, 43.35], [5.78, 3.08, 41.0], [5.73, 4.68, 38.67], [7.12, 3.88, 36.33], [5.77, 3.08, 34.02], [5.75, 4.67, 31.4], [5.83, 1.48, 43.35], [4.46, 0.68, 41.0], [4.41, 2.27, 38.67], [5.8, 1.47, 36.33], [4.44, 0.65, 34.02], [4.41, 2.27, 31.79], [4.41, 3.89, 43.35], [3.04, 3.08, 41.0], [2.99, 4.68, 38.67], [4.38, 3.88, 36.33], [3.01, 3.07, 34.03], [2.96, 4.67, 31.65], [3.09, 1.48, 43.35], [1.72, 0.68, 41.0], [1.67, 2.27, 38.67], [3.06, 1.47, 36.33], [1.71, 0.66, 33.94], [1.65, 2.31, 31.67]], "relaxed_positions_A": [[3.43, 1.44, 7.05], [4.72, 3.71, 7.39], [4.27, 2.28, 8.46], [4.05, 0.61, 9.55], [2.72, 3.0, 9.13], [1.33, 0.6, 9.71], [5.39, 3.05, 9.91], [2.7, 0.01, 10.81], [6.82, 4.04, 11.92], [2.75, 1.61, 11.74], [5.5, 1.57, 12.07], [4.07, 4.04, 12.06], [5.44, 0.07, 13.13], [2.62, 3.17, 14.19], [4.08, 0.74, 14.19], [5.4, 3.14, 14.34], [1.3, 0.77, 14.34], [6.76, 2.48, 15.4], [2.76, 1.63, 16.46], [6.83, 3.99, 16.47], [4.09, 3.99, 16.62], [5.5, 1.63, 16.62], [4.02, 2.48, 17.68], [4.04, 0.77, 18.74], [2.66, 3.14, 18.74], [1.34, 0.74, 18.89], [5.36, 3.17, 18.89], [2.7, 0.07, 19.95], [6.82, 4.03, 21.01], [2.77, 1.59, 21.02], [5.51, 1.59, 21.17], [4.08, 4.03, 21.17], [5.44, 0.07, 22.23], [2.62, 3.17, 23.29], [4.08, 0.74, 23.29], [5.4, 3.14, 23.44], [1.3, 0.77, 23.44], [6.75, 2.48, 24.5], [2.78, 1.66, 25.56], [6.81, 3.98, 25.58], [4.1, 3.96, 25.66], [5.42, 1.66, 25.66], [4.01, 2.51, 26.81], [3.93, 0.97, 28.12], [2.66, 3.25, 27.84], [1.17, 1.01, 27.55], [5.22, 3.31, 28.12], [2.23, 0.38, 29.02], [1.62, 2.29, 29.95], [2.99, 4.72, 29.91], [7.15, 3.87, 43.35], [5.78, 3.07, 40.99], [5.73, 4.67, 38.66], [7.12, 3.86, 36.33], [5.76, 3.06, 34.02], [5.76, 4.66, 31.42], [5.83, 1.47, 43.35], [4.46, 0.66, 40.99], [4.41, 2.26, 38.66], [5.8, 1.46, 36.33], [4.44, 0.64, 34.01], [4.42, 2.26, 31.78], [4.41, 3.87, 43.35], [3.04, 3.07, 40.99], [2.99, 4.67, 38.66], [4.38, 3.86, 36.33], [3.0, 3.05, 34.02], [2.99, 4.65, 31.62], [3.09, 1.47, 43.35], [1.72, 0.66, 40.99], [1.67, 2.26, 38.66], [3.06, 1.46, 36.33], [1.71, 0.64, 33.92], [1.68, 2.28, 31.65]], "largest_force_eV_per_A": 0.028}, "notes_on_the_results": {"known_limit": "No atom of PdF₄ moved so far in the joined cell, so that slab may have rearranged differently there, or not at all. Against measurements of liquid metals on crystals with a gap, this method's works of separation did worse than predicting no change. They are those of ideal, clean faces, and can be many times the measured ones, above all on diamond, SiC and nitrides.", "warnings": ["Alone, the slab of PdF₄ has states deep in its gap, as a face that isn't fully reconstructed does. Its bare levels, the dipole and the work may therefore be far from a real surface's, and so may the line-up where the crystals hardly bond.", "The joined cell has rearranged, moving an atom of F in PdF₄ by 1.4 Å, and another search could end elsewhere.", "Alone, the slab of PdF₄ has rearranged, moving an atom of F by 2.1 Å, much as in the joined cell. Its bare levels are that slab's, and the work is measured against it.", "The calculated cell of PdF₄ differs in shape from its measured one by over 5%, so the fit and the strains may not be the real crystal's."]}, "run_times": ["structure search with the learned potential PET-MAD and D3 (74 atoms): 244 s on 16 vCPUs (AMD EPYC).", "r²SCAN+rVV10 potentials and edges of a bulk crystal in our DFT code (10 atoms): 9 s on 16 vCPUs (AMD EPYC).", "HSE06 band edges of a bulk crystal in our DFT code (10 atoms): 19 s on 16 vCPUs (Intel Xeon).", "r²SCAN+rVV10 relaxation of a slab in our DFT code, 3 runs (24 to 74 atoms): 41 to 255 s each on 16 vCPUs (AMD EPYC, Intel Xeon).", "r²SCAN+rVV10 single point of a slab in our DFT code, 3 runs (24 to 74 atoms): 33 to 275 s each on 16 vCPUs (AMD EPYC, Intel Xeon)."]}